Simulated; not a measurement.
{"formula": "MgMnSi2O6", "space_group": "C2/c", "property": "band gap", "method": {"name": "HSE06, without phonons or spin–orbit coupling", "program": "dft", "known_error": "We have no test on such salts of divalent manganese, and in our tests on ten ionic halides without moments, to which it gave 4 to 6 eV, HSE06 was 1.1 to 2.6 eV narrower than the measured band gap."}, "notes": ["Excitations within a partly filled d shell can absorb light far below this gap.", "Coordinates of k are in the reciprocal axes of the conventional cell.", "The remaining notes are on the crystal's structure and ground state.", "r²SCAN+U can choose the wrong magnetic order, or give one to a crystal that really has none."], "values": {"band_gap_eV": 4.53, "gap_type": "indirect", "valence_top_at": "zone-boundary point k = (1, 0, 0)", "conduction_bottom_at": "Γ", "least_direct_gap_eV": 4.64, "least_direct_gap_at": "Γ", "sizes_of_the_largest_moments_within_atomic_spheres_μB": {"Mn": 4.21}}, "structure": {"cell": {"a": 10.208, "b": 8.99, "c": 5.394, "beta": 112.45}, "sites": [["Mg", "4e", 0, 0.2588, 0.25], ["Mn", "4e", 0, 0.8977, 0.25], ["Si", "8f", 0.2065, 0.4125, 0.6916], ["O", "8f", 0.1193, 0.2608, 0.6426], ["O", "8f", 0.1225, 0.0979, 0.1764], ["O", "8f", 0.1542, 0.5261, 0.8768]], "relaxed_in": "r²SCAN+U (U = 1.7 eV on Mn)", "starting_structure": "a calculated one from the Materials Project"}, "ground_state": {"method": "r²SCAN+U", "program": "dft", "energy_above_hull_meV_per_atom": 33, "band_gap_eV": 3.53, "magnetic_order": "antiferromagnetic"}, "notes_on_the_results": {"notes": ["The remaining notes are on the crystal's structure and ground state.", "The crystal lies 33 meV per atom above another structure of this formula, one from the Materials Project in space group Pbca."]}, "run_times": {"this_property": ["HSE06 single point with band energies (20 atoms, 30 k-points, bands at 4 k-points, spin-polarised): 66 s on 16 vCPUs (AMD EPYC)."]}}